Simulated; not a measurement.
{"formula": "Ba2CaPd9", "space_group": "R-3m", "property": "Bader charges", "method": {"name": "r²SCAN, with Bader's analysis of the density", "program": "our DFT code", "known_error": "In our tests on over 100 crystals, our DFT code's and VASP's mean charges of an element differed by 0.01 e in the median, and by about 0.3 e at most, in perchlorates, where our DFT code's match a calculation with all the electrons."}, "notes": ["Sites are numbered by element in the order of the structure's list, and are given only where an element's atoms differ by 0.05 e or more.", "A Bader charge is not an oxidation state: in a salt it's usually smaller, and in an alloy it also counts how the atoms share the space.", "Our own script averages the atoms' charges, and gives any maximum of the density on a bond between two like atoms of a non-metal or metalloid to those atoms.", "Electrons between the atoms, as in an electride, count as an atom's unless the density has a maximum there."], "caution": "The crystal's structure or ground state is in some doubt; see the notes after the results.", "structure": {"cell": {"a": 5.463, "c": 27.494}, "sites": [["Ba", "6c", 0, 0, 0.139], ["Ca", "3a", 0, 0, 0], ["Pd", "3b", 0, 0, 0.5], ["Pd", "6c", 0, 0, 0.3327], ["Pd", "18h", 0.1666, 0.8334, 0.2529]], "relaxed_in": "r²SCAN", "starting_structure": "a calculated one from the Alexandria database"}, "values": {"mean_charges_e": {"Ba": 1.17, "Ca": 1.48, "Pd": -0.42}, "charges_of_unlike_sites_e": {"Pd1": -0.56, "Pd2": -0.34, "Pd3": -0.43}, "mean_basin_volumes_Å3": {"Ba": 22.8, "Ca": 14.4, "Pd": 19.7}}, "ground_state": {"method": "r²SCAN", "program": "our DFT code", "energy_above_hull_meV_per_atom": 44, "magnetic_order": "ferromagnetic", "kind_of_order_is_decided_in_this_method": false}, "notes_on_the_results": {"notes": ["The remaining notes are on the crystal's structure and ground state.", "The magnetic order is undecided, since the lowest states are too close to rank with confidence. DFT often gives a metal weak moments that the real one lacks, so this one's may not be real."]}, "run_times": {"this_property": ["Our DFT code, r²SCAN single point with Bader charges (12 atoms, 400 k-points, spin-polarised): 52 s on 16 vCPUs (Intel Xeon)."]}}